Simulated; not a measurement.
{"formula": "Ag3AsS4", "space_group": "P-43n", "property": "refractive index and optical absorption", "method": {"name": "r²SCAN by independent particles, moved to HSE06's gap, without excitons, local fields, phonons or spin–orbit coupling", "program": "dft", "known_error": "In our tests on 54 crystals with direct gaps over 1.2 eV, it missed the refractive index measured below the gap by 3% on average, while Abbe numbers were about a quarter too high, and absorption near the edge was often only half the measured."}, "notes": ["The onsets share the error of HSE06's gap. In our tests on 80 compounds of Cu or Ag, HSE06 missed the measured gap by 0.35 eV on average, and was usually too narrow.", "The remaining notes are on the crystal's structure and ground state.", "r²SCAN puts Cu's and Ag's filled d levels too high, so such a compound's gap is typically 0.6 to 1.1 eV too narrow, and can close."], "caution": "Some of these results are doubtful; see the notes after them.", "values": {"refractive_index_at_long_wavelengths": 2.65, "electronic_permittivity": 7.04, "refractive_index_at_589_nm": 2.98, "abbe_number": null, "onset_of_direct_absorption_at_1_per_μm_eV": 2.16, "onset_above_band_gap_eV": 0.77, "onset_of_direct_absorption_at_10_per_μm_eV": 2.55, "direct_absorption_at_589_nm_per_μm": 0.88, "efficiency_of_an_ideal_solar_cell_0.5_μm_thick_by_direct_absorption_percent": 19.2}, "structure": {"cell": {"a": 7.022}, "sites": [["Ag", "6c", 0.25, 0.5, 0], ["As", "2a", 0, 0, 0], ["S", "8e", 0.18, 0.18, 0.18]], "relaxed_in": "r²SCAN", "starting_structure": "a calculated one from the Open Quantum Materials Database"}, "ground_state": {"method": "r²SCAN", "program": "dft", "energy_above_hull_meV_per_atom": 34, "magnetic_order": "none"}, "notes_on_the_results": {"notes": ["Every transition is moved up by 0.69 eV, which makes the least direct gap 1.39 eV, as in HSE06. That is also its band gap.", "The transition across r²SCAN's least direct gap, at Γ, is weak: its Kane energy 2|p|²/m is 0.32 eV, as a mean over polarisations. That is summed over the 3 transitions within about 0.03 eV of the lowest. The first transition at that point whose mean Kane energy is 1 eV or more lies 1.83 eV higher.", "Direct absorption that is under 1 per μm, but can still matter in a thick piece, begins at the least direct gap of 1.39 eV.", "Up to 8 eV, the mean ε₂, smoothed, has peaks of 5.1 at 3.1 eV, 7.4 at 4.1 eV and 11 at 5.5 eV.", "Light of 589 nm lies above the direct gap, so the index there is the real part of a complex one, which we haven't tested and which can change fast with the wavelength. The index rises by 0.3611 from 656 to 486 nm, for an Abbe number of 5.5, which doesn't count, since the crystal absorbs at or near those wavelengths.", "Sunlight (AM1.5G) offers 33.5 mA/cm² above the band gap of 1.39 eV, of which a film 500 nm thick on a mirror, with no reflection at its front, absorbs 19.5. With only the radiative loss of a perfect absorber with that gap, a film's efficiency would be 19.2%.", "The remaining notes are on the crystal's structure and ground state.", "The crystal lies 34 meV per atom above another structure of this formula, a measured one (COD 1509825) in space group Pmn2_1."]}, "run_times": {"this_property": ["HSE06 single point with band energies (16 atoms, 54 k-points, bands at 2 k-points): 45 s on 16 vCPUs (AMD EPYC).", "r²SCAN single point with independent-particle optics, 2 runs (16 atoms, 5×5×5 k-mesh): 20 s (1 k-point for the optics, 24 empty bands) and 3.9 min (66 empty bands) on 4 vCPUs (AMD EPYC).", "Together these used 29 vCPU-minutes."]}}